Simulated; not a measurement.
{"formula": "LaMoO4Cl", "space_group": "C2/m", "property": "effective masses", "method": {"name": "r²SCAN without spin–orbit coupling or phonons, as the bare bands' conductivity masses, averaged over each edge's carriers at 300 K", "program": "The DFT code and BoltzTraP2 26.3.1", "known_error": "In our tests against HSE06 with spin–orbit coupling, r²SCAN's mean masses were 8% off for the electrons of 12 semiconductors and 13% off for the holes of nine, which were mostly too light."}, "notes": ["A carrier's mass is the harmonic mean over directions.", "The distance to the next band is the least at one k-point, among the states within 0.1 eV of the edge.", "Values are capped at 50 mₑ. A heavier mass is only rough, and the interpolation's noise can make it far too light.", "Coordinates of k are in the reciprocal axes of the conventional cell.", "The remaining notes are on the crystal's structure and ground state.", "In a wide-gap oxide of Ti, V, Nb, Ta, Mo or W, the gap in r²SCAN is typically 0 to 15% below the measured edge of absorption, by our tests."], "caution": "The crystal's structure or ground state is in some doubt; see the notes after the results.", "values": {"electron_mass_mₑ": 1.7, "electron_masses_by_direction_mₑ": {"at 10° from a": 1.5, "along b": 1.7, "at 10° from the normal to the ab plane": 2.0}, "electron_density_of_states_mass_mₑ": 1.7, "effective_density_of_conduction_states_at_300_K_per_cm3": 5.4e+19, "conduction_bottom_at": "zone-boundary point k = (0, 0, 0.5)", "distance_to_the_next_conduction_band_eV": 0.22, "hole_mass_mₑ": 2.2, "hole_masses_by_direction_mₑ": {"along c": 0.73, "normal to the bc plane": "over 50", "along b": "over 50"}, "hole_density_of_states_mass_mₑ": 9.9, "effective_density_of_valence_states_at_300_K_per_cm3": 7.9e+20, "valence_top_at": "Γ", "distance_to_the_next_valence_band_eV": 0.18}, "structure": {"cell": {"a": 10.615, "b": 7.593, "c": 7.087, "beta": 106.29}, "sites": [["La", "4i", 0.2234, 0, 0.1213], ["Mo", "4i", 0.3634, 0, 0.7355], ["O", "4i", 0.2942, 0, 0.481], ["O", "4i", 0.4655, 0, 0.2102], ["O", "8j", 0.1922, 0.3182, 0.1491], ["Cl", "4i", 0.0149, 0, 0.7626]], "relaxed_in": "r²SCAN", "starting_structure": "a calculated one from the Open Quantum Materials Database"}, "ground_state": {"method": "r²SCAN", "program": "dft", "energy_above_hull_meV_per_atom": 21, "magnetic_order": "none"}, "notes_on_the_results": {"notes": ["Holes, whose edge lies at Γ: 0.73 mₑ along c, 400 normal to the bc plane and 580 along b, with a harmonic mean of 2.18. Their density-of-states mass, with all bands and valleys, is 9.94 mₑ. At the edge's own wavevector, the next band lies 0.26 eV lower. Among the states within 0.1 eV of the edge, that vertical distance falls to about 0.18 eV.", "The remaining notes are on the crystal's structure and ground state.", "The crystal lies 21 meV per atom above another structure of this formula, one from the Materials Project in space group P2_1/c."]}, "run_times": {"this_property": ["r²SCAN single point with band energies, 5 runs (14 atoms, 45 k-points): from 6 s (bands at 57 k-points) to 21 s (bands at 320 k-points) on 16 vCPUs (Intel Xeon), summing to 77 s.", "r²SCAN single point with band energies (14 atoms, 45 k-points, bands at 1 k-point): 16 s on 4 vCPUs (Intel Xeon).", "BoltzTraP2, band interpolation and Boltzmann transport (14 atoms, 6 bands, 568 irreducible k-points): 6 s on 4 vCPUs (AMD EPYC).", "Together these used 22 vCPU-minutes."]}}